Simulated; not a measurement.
{"formula": "YNi4Pt8", "space_group": "I4/mmm", "property": "magnetic ground state among collinear orders", "method": {"name": "r²SCAN", "program": "dft", "known_error": "On metals of V to Ni other than oxides and halides in our tests, it told rightly whether a magnet has a net moment or is an antiferromagnet in 82 of 96, made strong magnets' net moments 14% too large on average, and gave moments to 13 of 22 that have no magnetic order. Its competing phases and elements may have used any of our builds. Put on one zero, their energies agreed within 0.13 meV per atom in nine of ten, but about one magnetic run in fifty ended in another state."}, "notes": ["The moments are spins alone, and a site's is that within a sphere whose radius is about 0.4 of its atom's shortest bond.", "A label such as Pt1 counts that element's sites, in the structure's order.", "The values with spin–orbit coupling rest on a further run, with no atom moved and the spins started along c. All the others leave it out.", "Moments that are too large can reverse the polarisation's sign, as they do in iron.", "In our tests r²SCAN made most magnetic metals' net moments too large, a few by over half. A weak moment can be several times too large, and even a large one may not be real."], "caution": "Some of these results are doubtful; see the notes after them.", "values": {"magnetic_order": "ferromagnetic", "kind_of_order_is_decided_in_this_method": true, "net_moment_μB_per_formula_unit": 5.6, "magnetisation_T": 0.34, "site_moments_μB": {"Y": -0.03, "Ni": 0.96, "Pt1": 0.26, "Pt2": 0.29}, "spin_polarisation_at_fermi_level_percent": -68, "with_spin_orbit": {"sizes_of_spin_moments_μB": {"Ni": 0.9, "Pt": 0.26}, "net_spin_moment_μB_per_formula_unit": 5.32}, "without_it_on_the_same_k_points": {"sizes_of_spin_moments_μB": {"Ni": 0.97, "Pt": 0.28}, "net_spin_moment_μB_per_formula_unit": 5.7}, "list_of_orders": [{"order": "parallel spins", "energy_meV_per_magnetic_atom": 0}, {"order": "spins opposed in none of the Ni–Ni pairs at 2.53 Å, 1/4 at 4.38 Å and half at 6.19 Å", "energy_meV_per_magnetic_atom": 25}, {"order": "spins opposed in none of the Ni–Ni pairs at 2.53 Å, half at 4.38 Å and half at 6.19 Å", "energy_meV_per_magnetic_atom": 38}, {"order": "spins opposed in none of the Ni–Ni pairs at 2.53 Å, all at 4.38 Å and none at 6.19 Å", "energy_meV_per_magnetic_atom": 46}, {"order": "spins opposed in all of the Ni–Ni pairs at 2.53 Å, half at 4.38 Å and all at 6.19 Å (0.8 μB on Ni)", "energy_meV_per_magnetic_atom": 70}]}, "structure": {"cell": {"a": 8.755, "c": 5.057}, "sites": [["Y", "2a", 0, 0, 0], ["Ni", "8f", 0.25, 0.25, 0.25], ["Pt", "8i", 0.3407, 0, 0], ["Pt", "8j", 0.2793, 0.5, 0]], "relaxed_in": "r²SCAN", "starting_structure": "a calculated one from the Alexandria database"}, "ground_state": {"method": "r²SCAN", "program": "dft", "energy_above_hull_meV_per_atom": 53}, "notes_on_the_results": {"notes": ["By their coarse meshes of k-points, the list's energies can be several meV off.", "The polarisation is averaged over about 0.1 eV, and is negative since it favours the minority spin.", "This is the lowest state found from 11 collinear starts. The list's distances and energies, per Ni, are from rougher runs with fewer k-points, on the structure relaxed from parallel spins. With the two compared states relaxed and with the full k-points, the best other state of short period (spins opposed in none of the pairs at 2.53 Å, all at 4.38 Å and none at 6.19 Å) lies 47 meV per Ni higher. An order that turns over less often, as with two layers up and two down, or unevenly, as with one spin in four, lies closer to parallel spins, at +26 meV per Ni with the full k-points, but isn't counted as the best other state. At least one more order whose period is longer than the shortest in its direction lies closer too, and isn't counted either. The list leaves out further states, from +50 up."]}}